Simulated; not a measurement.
{"title": "Selective deposition: HfCl₄ [hafnium tetrachloride] on a layer of the inhibitor SiMe₃(NMe₂) [(dimethylamino)trimethylsilane] on methylated amorphous SiO₂ (a model of SiOCH), with 2.8 Si–CH₃ and 1.4 OH per nm²", "layer": {"each_molecule_binds_by": "SiMe₃(NMe₂) + H* → SiC₃H₉* + C₂H₇N", "molecules_in_the_full_cell": 1, "molecules_per_nm2": 0.7, "note": "The layer is taken as given here, whether or not it would form and last at a process's temperature."}, "notation": "A star marks what is bound to the surface, and an inhibitor's group is written as its formula in square brackets.", "series": [{"series": "Selective deposition: HfCl₄ [hafnium tetrachloride] on a layer of SiMe₃(NMe₂) [(dimethylamino)trimethylsilane] on each surface", "what_changes": "the surface"}, {"series": "Selective deposition: each precursor on a layer of SiMe₃(NMe₂) [(dimethylamino)trimethylsilane] on methylated amorphous SiO₂ (a model of SiOCH), with 2.8 Si–CH₃ and 1.4 OH per nm²", "what_changes": "the precursor"}, {"series": "Selective deposition: HfCl₄ [hafnium tetrachloride] on a layer of each inhibitor on methylated amorphous SiO₂ (a model of SiOCH), with 2.8 Si–CH₃ and 1.4 OH per nm²", "what_changes": "the inhibitor"}], "method": {"slab": "The slab was cut from a glass that the learned potential PET-MAD-S 1.6 quenched from the melt, and that r²SCAN+rVV10 relaxed to zero stress. Its lower part is held, and the cut bonds there are capped with H or OH. That potential chose which silanols to condense, and CH₃ then took the place of four of the six OH that were left. One OH lies in the open, and the other is sheltered, on a Si that also bears a CH₃. r²SCAN+rVV10 relaxed that, and found none of a learned potential's annealed forms lower. Learned potentials proposed the layer's packing. For this record DFT relaxed all but the 34 held atoms of the slab's 121 (Si₃₀C₇H₂₈O₅₆), in a periodic cell of 12.05 by 12.04 Å at 91° (1.45 nm²) that is 27.5 Å high.", "dft": "Plane-wave PAW DFT, with a cutoff of 540 eV (around which the plane waves fade out), the Γ point alone, Gaussian smearing of 0.01 eV and a dipole correction. Each gas is one molecule in a box, at the same cutoff. Structures were converged on r²SCAN+rVV10's own forces, to 0.05 eV/Å, or at worst 0.1, unless a doubt says otherwise, by our optimiser, in which a learned potential only chooses the next point. Each energy is then a single point with a search for lower electronic states, magnetic ones included. The values in HSE06-D3(BJ), optB88-vdW, rev-vdW-DF2 and ωB97M-V are such single points on r²SCAN+rVV10's structures, and not those methods' own minima or saddles.", "search": "The structures were proposed by the potential PET-MAD (PET-MAD-S 1.6, learned from r²SCAN without spin), with D3(BJ) added. For binding, the whole precursor was dropped on the layer from up to 32 starts, and the lowest were briefly annealed with the layer. A reaction's own start counts as bound too, unless the potential's way in to it has a hump that would hinder it. A lower start behind such a hump is noted, or listed as a reaction if it binds by over 1.8 eV. Each search's energies count from the lowest, in DFT, of a few forms of the layer alone, among them any lower one that it had itself made. These reactions were searched, unless a note says otherwise: the sort that is fastest on the clean face and up to two others, at the roomiest places that the layer leaves, and the likeliest of a few sorts of attack on the inhibitor. For each, the precursor was lowered into the layer from up to 32 starts, held with its bonds half made, and annealed. The lowest structures were climbed to saddles, or scanned along those bonds. Where the top was low, the precursor was also drawn back out by stages, to look for a higher point on its way in. DFT then converged the best path's top and its products, but didn't follow the path between them. A saddle has a negative curvature in DFT along the reacting bonds, and may have soft unstable motions besides. Where none was reached, the top is a structure that springs held, without the springs' energy, which can lie above or below the true saddle. Where the way in has a top too, the values are for the one whose free energy at 500 K is estimated to be higher, and each rate takes whichever is higher by its own method and temperature. A second learned potential also annealed some of the best structures, and its structure is used where DFT found that clearly lower. A lower pose or path, or another reaction altogether, may exist.", "states": "All of these are r²SCAN+rVV10's, unless a key names another method. An atom's number is its place in the cell, and a bonded neighbour is any atom within about 1.3 times the sum of the covalent radii, which at a saddle can be a mere contact. Energies count from the surface before the step, with any arriving gas far away. A slab's gap and edges are those of the whole thin slab at its k-points, surface states and underside included, so they aren't the material's own. The dipole is the whole cell's, and is positive where its positive end is on top. The room above a site is the mean distance to the inhibitors' nearest heavy atom from points 1.5, 3 and 4.5 Å above it, each counted up to 6 Å. Positions are those of the precursor and the atoms that hold it, with the vacuum along +z.", "rates": "Rates are by transition-state theory, from each named method's energies on r²SCAN+rVV10's structures, with a value for each temperature. The spread is the range of the methods' logarithms. rev-vdW-DF2 and optB88-vdW are close kin, so their agreement shows little. Gases are ideal, with their translation, rigid rotation, symmetry number and spin. Calculated vibrations are r²SCAN+rVV10's harmonic ones, of the whole molecule and of the surface's light atoms that it engages. A small imaginary one counts as real, and any under 50 cm⁻¹ is raised to that. Vibrations from the clean face are r²SCAN+rVV10's harmonic ones for the same sort of state without the inhibitor, so they leave out any entropy that crowding takes. Estimated vibrations come from a rule of ours, which turns a gas's rigid motions into soft vibrations and is fitted to calculated ones, so their prefactors are only typical ones. On 919 calculated states, most of them outside that fit, it misses the free energy's thermal part by 12% on average (about 13-fold in a rate at 280 °C), and by far more with bulky ligands, so it's shifted to match a like calculated state where there is one. Every site is taken to cover 0.2 nm², to match the calculated one, to ignore its neighbours and to trap each molecule that strikes it while it's empty. Desorption follows from that by detailed balance. “At once” marks a constant over kT/h, about 10¹³ s⁻¹, where this theory fails and no spread is given. A reaction's rate is how fast an unreacted site is converted for good, if that were its only reaction. A product can fall back until its by-product leaves, or until a further step uses it up, which is assumed to take a second. Only the time that a site spends unreacted is counted, so a rate can exceed that step's. The rate includes the wait for a molecule, so it can't exceed the collisions, and methods that all reach that limit may still differ on the barrier. Tunnelling, other conformers and a weakly bound molecule's free gliding are left out, so the spread isn't the whole error. These are single steps on an ideal face, and not rates of growth."}, "known_errors": ["This method's transition states missed our check against measurements: r²SCAN+rVV10 put 18 of 19, mostly of small molecules on silicon and metals, lower against the gas than experiments do, and was off by 0.38 eV on average (76% of their mean size, or 3.7 decades in a rate at 250 °C), and rev-vdW-DF2 by 0.30 eV (59%). A second check judged r²SCAN+rVV10's mean errors by pass marks that we fixed beforehand. Its measurements are mostly of small molecules, and its desorptions mostly of weakly bound ones, near 200 K. The 55 free-energy barriers to desorption from metals were 22% off, mostly too high, which passes, but is no better than guessing one value for all (rev-vdW-DF2 was 30% off, mostly too low, and misses). Without Au and Ag r²SCAN+rVV10's error is 32%, which would miss. The 31 on bare oxides and graphite were 18% off, which passes (rev-vdW-DF2 was 29% off, and misses). The 20 prefactors of desorption were 1.5 decades off, mostly too high, which only just passes, but is no better than guessing one value for all. The 16 free-energy barriers to a first reaction on metals were 26% off, mostly too low, which misses (rev-vdW-DF2 was 26% off, mostly too low, and misses). The 14 free-energy barriers to a layer's decomposition on metals were 51% off, mostly too high, which misses, and is no better than guessing one value for all (rev-vdW-DF2 was 50% off, and misses). The worst was four times too high, in a perfect layer that left its fragments no free site, and 3 more layers gave no value. The 10 chances that a precursor reacts at a collision were 4.2 decades off, too high in 8, which misses, and is no better than guessing one value for all (rev-vdW-DF2 was 4.0 decades off, too high in 8, and misses). About half of those references are our estimates from the dose that saturates a face, whereas the calculation is for its best site. The 12 chances that H₂ or CH₄ reacts at a collision with a metal were 1.6 decades off, too high in 12, which passes (rev-vdW-DF2 was 1.0 decades off, too high in 10, and passes). The 43 full layers' densities were 27% off, which misses. On metals the outcome was right for 42 of 43 molecules that react on heating, and 18 of 27 that leave whole, which misses. Another 5 of its slowest cases hadn't ended. No rate was checked for a precursor of Mo, Ru or Hf, on a native oxide, or for any precursor on a layer.", "The layer is one packing in a small periodic cell, on an ideal slab, and a missing molecule repeats in every cell. A real layer has a range of gaps, and boundaries and dirt, and can spread aside to make room. A co-reactant can also change it, as by hydrolysing a silane's remaining ligands. So these numbers don't say whether a real film grows. No barrier in a layer has been checked against a measurement.", "Forty cases on layers were searched again, from another seed and with twice the effort. In r²SCAN+rVV10, 76 bound states moved by 0.06 eV on average (5% of the binding), and three were lower by 0.2 to 0.9 eV. 126 reactions' tops moved by 0.15 eV (13% of their mean distance from the gas's level): 12 were lower by 0.2 to 1.3 eV, and 14 higher by 0.2 to 1.0. So the fastest rate at 250 °C moved over a hundredfold on 17 of 75 faces. Both searches share their potentials and their rules for sites, and can miss the same path.", "Outside the rates, energies are electronic ones, extrapolated to no smearing, with no zero-point, thermal or entropy terms and no spin–orbit coupling. They hold for this slab and coverage, and the slab's size wasn't varied for this case.", "These are calculated steps on ideal slabs, and no forecast of whether or where a film grows, even where the methods agree. A rule that we built on such steps called 22 of 50 published cases of selective deposition rightly (44%), where always saying “no selectivity” gets 25.", "The SiOCH slab may not be in its lowest form. "], "doubts": ["This is one patch of 1.5 nm² of one glass, whose sites differ from each other and from other patches'. It has strained small rings, and hollows about 5 Å deep. Its methyls are all on top, where a real low-k film also has them inside, and often pores."], "on_the_full_layer": {"the_layer_alone": {"room_above_the_roomiest_site_Å": 6.0, "gap_eV": {"r²SCAN+rVV10": 5.81, "HSE06-D3(BJ)": 6.68}, "band_edges_from_the_vacuum_eV": {"r²SCAN+rVV10": {"highest_filled": -7.05, "lowest_empty": -1.24}, "HSE06-D3(BJ)": {"highest_filled": -7.72, "lowest_empty": -1.04}}, "dipole_e_Å": 0.0}, "binding": {"value": {"quantity": "adsorption energy of the whole precursor, which is negative where it binds", "eV": {"r²SCAN+rVV10": -0.45, "HSE06-D3(BJ)": -0.63, "optB88-vdW": -0.62, "rev-vdW-DF2": -0.41, "ωB97M-V": -0.5}, "agreement": "The slab's 5 methods with dispersion agree on the sign, and span 0.22 eV, or 49% of r²SCAN+rVV10's value."}, "held_by": "no bond or hydrogen bond, going by distances", "shortest_distances_Å": {"its Hf to the face's H": 3.14}, "height_of_its_Hf_above_the_undisturbed_layer's_highest_heavy_atom_Å": -0.6, "bader_charge_of_the_bound_molecule_e": 0.01}, "reactions": [{"sort": "exchange of its Cl with the face's O–H", "equation": "O–H* + HfCl₄ → O–HfCl₃* + HCl", "outcome": "DFT converged a saddle, which in the learned potential leads from the whole precursor to the products. On the way in between the inhibitors, the potential found no hump that lay above both its own top of the reaction and a level 1.1 eV under the gas.", "values": [{"quantity": "energy of the saddle, from the layer and the gas apart", "eV": {"r²SCAN+rVV10": 0.23, "HSE06-D3(BJ)": 0.14, "optB88-vdW": 0.08, "rev-vdW-DF2": 0.31, "ωB97M-V": 0.24}, "agreement": "The slab's 5 methods with dispersion agree on the sign, and span 0.23 eV, or 100% of r²SCAN+rVV10's value."}, {"quantity": "barrier, from the bound precursor to the saddle", "eV": {"r²SCAN+rVV10": 0.68, "HSE06-D3(BJ)": 0.77, "optB88-vdW": 0.7, "rev-vdW-DF2": 0.71, "ωB97M-V": 0.74}, "agreement": "The slab's 5 methods with dispersion span 0.09 eV, or 13% of r²SCAN+rVV10's value."}, {"quantity": "that top less the same reaction's on the clean face, each from its own reactants apart, in its own cell and at its own best site, which needn't be the same one", "eV": {"r²SCAN+rVV10": 0.52, "HSE06-D3(BJ)": 0.54, "optB88-vdW": 0.47, "rev-vdW-DF2": 0.52, "ωB97M-V": 0.46}, "agreement": "The slab's 5 methods with dispersion agree on the sign, and span 0.08 eV, or 15% of r²SCAN+rVV10's value."}, {"quantity": "reaction energy with all the products on the surface, from the layer and the gas apart", "eV": {"r²SCAN+rVV10": -0.02, "HSE06-D3(BJ)": -0.17, "optB88-vdW": -0.24, "rev-vdW-DF2": 0.04, "ωB97M-V": -0.15}, "agreement": "The slab's 5 methods with dispersion disagree on the sign, and span 0.28 eV."}, {"quantity": "reaction energy with its last product in the gas, from the layer and the gas apart", "eV": {"r²SCAN+rVV10": 0.33, "HSE06-D3(BJ)": 0.16, "optB88-vdW": 0.15, "rev-vdW-DF2": 0.36, "ωB97M-V": 0.2}, "agreement": "The slab's 5 methods with dispersion agree on the sign, and span 0.21 eV, or 64% of r²SCAN+rVV10's value."}], "states": [{"state": "the reaction's top", "energy_eV": 0.23, "lengths_Å": {"H108–Cl125": 1.43, "Hf122–O107": 2.02, "O107–H108": 1.4, "Hf122–Cl125": 2.79}, "height_of_its_Hf_above_the_undisturbed_layer's_highest_heavy_atom_Å": -1.0, "bonded_neighbours_Å": {"O107": "Si72 1.65, Hf122 2.02", "H108": "Cl125 1.43", "Hf122": "O107 2.02, Cl123 2.31, Cl124 2.32, Cl126 2.32, Cl125 2.79", "Cl125": "H108 1.43, Hf122 2.79"}, "bader_charges_e": {"O107": -1.47, "H108": 0.48, "Hf122": 2.49, "Cl125": -0.52}, "gap_eV": {"r²SCAN+rVV10": 4.61, "HSE06-D3(BJ)": 5.63}, "dipole_e_Å": -0.26}, {"state": "the products on the surface", "energy_eV": -0.02, "lengths_Å": {"H108–Cl125": 1.3, "Hf122–O107": 1.9, "O107–H108": 3.33, "Hf122–Cl125": 3.78}, "height_of_its_Hf_above_the_undisturbed_layer's_highest_heavy_atom_Å": -1.1, "bonded_neighbours_Å": {"O107": "Si72 1.63, Hf122 1.90", "H108": "Cl125 1.30", "Hf122": "O107 1.90, Cl124 2.31, Cl126 2.32, Cl123 2.32", "Cl125": "H108 1.30"}, "bader_charges_e": {"O107": -1.46, "H108": 0.35, "Hf122": 2.48, "Cl125": -0.36}, "gap_eV": {"r²SCAN+rVV10": 5.02, "HSE06-D3(BJ)": 6.03}, "dipole_e_Å": -0.23}, {"state": "the surface without what leaves", "energy_eV": 0.33, "lengths_Å": {"Hf122–O107": 1.9}, "height_of_its_Hf_above_the_undisturbed_layer's_highest_heavy_atom_Å": -1.9, "bonded_neighbours_Å": {"O107": "Si72 1.64, Hf122 1.90", "Hf122": "O107 1.90, Cl126 2.31, Cl124 2.32, Cl123 2.33"}, "bader_charges_e": {"O107": -1.46, "Hf122": 2.48}, "gap_eV": {"r²SCAN+rVV10": 5.04, "HSE06-D3(BJ)": 6.06}, "dipole_e_Å": -0.1}], "positions_Å": {"the reaction's top": "Si72 8.67 6.67 14.62; O107 7.39 6.45 15.64; H108 6.18 5.95 15.13; Hf122 6.38 6.95 17.31; Cl123 5.97 5.26 18.82; Cl124 4.73 8.58 17.44; Cl125 4.78 5.77 15.36; Cl126 8.17 8.06 18.27"}}, {"sort": "an attack across the Si–O bond that anchors the inhibitor", "equation": "O–[C₃H₉Si]* + HfCl₄ → O–HfCl₃* + [C₃H₉Si]Cl"}], "rates": {"celsius": [150, 250, 350], "gas_pressure_Pa": 10, "log10_collisions_with_a_site_per_second": [4.2, 4.1, 4.1], "the_whole_molecule": {"vibrations": "estimated", "entropy_of_adsorption_J_per_mol_K_at_250_C_and_1_bar": -164, "desorption": {"log10_rate_constant_per_second": {"r²SCAN+rVV10": [12.4, "at once", "at once"], "rev-vdW-DF2": [12.9, "at once", "at once"], "optB88-vdW": [10.4, 11.6, 12.4], "HSE06-D3(BJ)": [10.3, 11.5, 12.3], "ωB97M-V": [11.9, 12.8, "at once"], "spread": [2.6, null, null]}}, "log10_share_of_sites_taken_if_it_did_not_react": {"r²SCAN+rVV10": [-8.3, -9.1, -9.7], "rev-vdW-DF2": [-8.8, -9.5, -10.0], "optB88-vdW": [-6.3, -7.5, -8.3], "HSE06-D3(BJ)": [-6.1, -7.4, -8.2], "ωB97M-V": [-7.7, -8.7, -9.3], "spread": [2.7, 2.1, 1.8]}}, "reactions": [{"equation": "O–H* + HfCl₄ → O–HfCl₃* + HCl", "vibrations": "calculated and from the clean face and estimated", "over_its_transition_state_from_the_bound_molecule": {"log10_prefactor_per_second_at_250_C": 12.7, "arrhenius_activation_energy_eV_at_250_C": {"r²SCAN+rVV10": 0.55, "rev-vdW-DF2": 0.58, "optB88-vdW": 0.57, "HSE06-D3(BJ)": 0.64, "ωB97M-V": 0.6}, "log10_rate_constant_per_second": {"r²SCAN+rVV10": [6.2, 7.4, 8.3], "rev-vdW-DF2": [5.8, 7.1, 8.0], "optB88-vdW": [5.9, 7.2, 8.1], "HSE06-D3(BJ)": [5.1, 6.5, 7.5], "ωB97M-V": [5.5, 6.9, 7.8], "spread": [1.1, 0.9, 0.8]}}, "log10_reverse_rate_constant_per_second": {"r²SCAN+rVV10": [9.2, 9.6, 9.9], "rev-vdW-DF2": [9.0, 9.5, 9.8], "optB88-vdW": [8.4, 8.9, 9.3], "HSE06-D3(BJ)": [8.5, 9.1, 9.4], "ωB97M-V": [7.6, 8.3, 8.8], "spread": [1.6, 1.3, 1.1]}, "desorption_of_its_by_product": {"log10_prefactor_per_second_at_250_C": 14.0, "arrhenius_activation_energy_eV_at_250_C": {"r²SCAN+rVV10": 0.26, "rev-vdW-DF2": 0.23, "optB88-vdW": 0.3, "HSE06-D3(BJ)": 0.24, "ωB97M-V": 0.26}, "log10_rate_constant_per_second": {"r²SCAN+rVV10": [10.8, 11.4, 11.8], "rev-vdW-DF2": [11.2, 11.7, 12.1], "optB88-vdW": [10.4, 11.1, 11.5], "HSE06-D3(BJ)": [11.1, 11.7, 12.0], "ωB97M-V": [10.8, 11.4, 11.8], "spread": [0.8, 0.6, 0.6]}}, "log10_chance_that_a_colliding_molecule_reacts_before_it_leaves": {"r²SCAN+rVV10": [-6.3, -5.8, -5.5], "rev-vdW-DF2": [-7.2, -6.5, -6.1], "optB88-vdW": [-4.5, -4.4, -4.3], "HSE06-D3(BJ)": [-5.2, -5.0, -4.8], "ωB97M-V": [-6.4, -5.9, -5.5], "spread": [2.7, 2.1, 1.8]}, "log10_rate_per_site_per_second_if_it_were_the_only_reaction": {"r²SCAN+rVV10": [-2.1, -1.7, -1.4], "rev-vdW-DF2": [-3.0, -2.4, -2.0], "optB88-vdW": [-0.4, -0.3, -0.2], "HSE06-D3(BJ)": [-1.1, -0.9, -0.7], "ωB97M-V": [-2.2, -1.8, -1.5], "spread": [2.6, 2.1, 1.8]}}, {"equation": "O–[C₃H₉Si]* + HfCl₄ → O–HfCl₃* + [C₃H₉Si]Cl, where the inhibitor's group is in square brackets", "vibrations": "estimated", "over_its_transition_state_from_the_bound_molecule": {"log10_prefactor_per_second_at_250_C": 12.7, "log10_rate_constant_per_second": {"r²SCAN+rVV10": [-2.5, 0.4, 2.4], "rev-vdW-DF2": [-3.3, -0.3, 1.8], "optB88-vdW": [-3.3, -0.3, 1.8], "HSE06-D3(BJ)": [-4.2, -1.0, 1.2], "ωB97M-V": [-1.4, 1.3, 3.1], "spread": [2.8, 2.3, 1.9]}}, "log10_rate_per_site_per_second_if_it_were_the_only_reaction": {"r²SCAN+rVV10": [-10.8, -8.7, -7.3], "rev-vdW-DF2": [-12.1, -9.8, -8.2], "optB88-vdW": [-9.6, -7.8, -6.5], "HSE06-D3(BJ)": [-10.4, -8.4, -7.0], "ωB97M-V": [-9.1, -7.3, -6.1], "spread": [3.0, 2.5, 2.1]}}]}}, "run_times": ["annealing of the layer with the learned potential PET-MAD and D3(BJ) (121 atoms): 353 s on 16 vCPUs (AMD EPYC).", "search for the precursor's poses on the layer with the learned potential PET-MAD and D3(BJ) (126 atoms): 984 s on 16 vCPUs (AMD EPYC).", "search for the precursor's reaction in the layer with the learned potential PET-MAD and D3(BJ), 2 runs (126 atoms): 3,192 to 3,719 s each on 16 vCPUs (AMD EPYC).", "r²SCAN+rVV10 relaxation of a molecule in the DFT code, with the learned potential PET-MAD choosing the steps, 3 runs (2 to 14 atoms): 15 to 44 s each on 8 vCPUs (AMD EPYC).", "r²SCAN+rVV10 single point of a molecule in the DFT code, with a search for lower electronic states, 3 runs (2 to 14 atoms): 16 to 46 s each on 8 vCPUs (AMD EPYC).", "r²SCAN+rVV10 relaxation, with the learned potential PET-MAD choosing the steps, 10 runs (112 to 126 atoms): 27 to 288 s each on 16 vCPUs (AMD EPYC, Intel Xeon).", "anneals by molecular dynamics, and relaxations with a learned potential, and not DFT, 3 runs (126 atoms): 99 to 153 s each on one shared H100.", "r²SCAN+rVV10 single point, with a search for lower electronic states, 8 runs (112 to 126 atoms): 81 to 134 s each on 16 vCPUs (AMD EPYC, Intel Xeon).", "r²SCAN+rVV10 search for a saddle in the DFT code, with the learned potential PET-MAD choosing the steps, 3 runs (126 atoms): 88 to 107 s each on 16 vCPUs (AMD EPYC, Intel Xeon).", "rev-vdW-DF2 single point, with a search for lower electronic states (121 atoms): 69 s on 16 vCPUs (Intel Xeon).", "optB88-vdW single point, with a search for lower electronic states (121 atoms): 55 s on 16 vCPUs (AMD EPYC).", "HSE06-D3(BJ) single point, with a search for lower electronic states (121 atoms): 25 s on one H200.", "ωB97M-V single point, with a search for lower electronic states (121 atoms): 34 s on one H200.", "rev-vdW-DF2 single point of a molecule in the DFT code, with a search for lower electronic states, 3 runs (2 to 14 atoms): 15 to 34 s each on 8 vCPUs (AMD EPYC).", "optB88-vdW single point of a molecule in the DFT code, with a search for lower electronic states, 3 runs (2 to 14 atoms): 11 to 34 s each on 8 vCPUs (AMD EPYC).", "HSE06-D3(BJ) single point of a molecule in the DFT code, with a search for lower electronic states, 3 runs (2 to 14 atoms): 14 to 44 s each on 8 vCPUs (AMD EPYC).", "ωB97M-V single point of a molecule in the DFT code, with a search for lower electronic states, 3 runs (2 to 14 atoms): 35 to 92 s each on 8 vCPUs (AMD EPYC).", "rev-vdW-DF2 single points on 7 structures in the DFT code, with a search for lower electronic states (126 atoms): 426 s on 16 vCPUs (AMD EPYC).", "optB88-vdW single points on 7 structures in the DFT code, with a search for lower electronic states (126 atoms): 382 s on 16 vCPUs (AMD EPYC).", "HSE06-D3(BJ) single points on 7 structures in the DFT code, with a search for lower electronic states (126 atoms): 86 s on one H200.", "ωB97M-V single points on 7 structures in the DFT code, with a search for lower electronic states (126 atoms): 198 s on one H200.", "r²SCAN+rVV10 force constants by finite differences in the DFT code, 2 runs (121 to 126 atoms): 146 to 586 s each on 16 vCPUs (AMD EPYC).", "r²SCAN+rVV10 force constants by finite differences in the DFT code (5 atoms): 127 s on 8 vCPUs (AMD EPYC)."]}